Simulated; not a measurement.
{"material": "amorphous SiO₂/largely crystalline HfO₂ with an oxide layer of 50% Ba and 50% Y", "family": "dipole layers between amorphous silica and largely crystalline hafnia", "design": {"dopant": "Y", "codopant": "Ba", "share": 50}, "added_cations_1e14_per_cm2": {"Ba": 3.63, "Y": 3.63}, "method": "Learned potentials made this structure. NEP89 quenched the two films, and PET-MAD relaxed them, and then, with every mass set to 25 u, melted the middle of the stack at 5000 K, held it at 3200 K for 4.5 ps, cooled it to 1400 K in 9 ps and then to 100 K, and relaxed it. r²SCAN at 500 eV (PAW, Γ point, dipole correction) then relaxed it for up to 12 steps, towards 0.12 eV/Å. Atoms tagged 0 stayed where the potentials put them, and those tagged 2 moved as one body. The undoped stacks' and crystalline oxides' values were calculated beforehand in the DFT code, with the same PAW files. A threshold shift is the vacuum step of a blank, which is the same stack with a layer of HfO₂, less this stack's.", "check_against_measurements": "This method missed its check: for six elements, differences between mean shifts were 0.32 V off, where 0.25 was allowed and predicting no change gives 0.44. That supports a large change's direction, and not its size. The other quantities are unchecked. No measured shift was compared for Ba. Measured with Y alone, in other stacks: −0.14 V for 0.1 nm of its oxide, and −0.22 V for 0.7 nm (Zheng et al., IEEE Transactions on Electron Devices, 2022).", "limits": "There is no silicon channel, gate metal or fixed charge, and the layer was put at the interface by hand. The potentials have no explicit long-range electrostatics. PET-MAD's energies favour large dipoles more than r²SCAN's do, so it probably exaggerates differences between layers. The slab's free faces can set its gap. The melt's height is fixed by an assumed volume for each oxide, which the added thickness mostly repeats.", "note": "This is one small glass. Its step scatters from glass to glass by 0.6 to 1.2 V, depending on the layer, so only the mean of many is a prediction. A state's shares are as the DFT code divides it among the atoms, and another division would give other shares.", "zero_of_the_shifts": "The blank only adds HfO₂ to HfO₂, which should shift nothing, yet its vacuum step lies 0.26 ± 0.05 V from that of the stack with no layer, for an unknown cause. So the zero of these shifts is unsure by about that much, and those from the blank were mostly more negative than the measured ones.", "threshold_shift_of_all_cells_V": {"mean": -1.091, "standard_error": 0.063, "cells": 128, "mean_from_the_stack_with_no_layer": -0.827}, "r2SCAN": {"vacuum_step_hafnia_less_silica_eV": -0.376, "slab_gap_eV": 3.946, "highest_filled_state_shares": {"O": 0.95, "Si": 0.0, "Hf": 0.05, "Ba": 0.0, "Y": 0.0}, "lowest_empty_state_shares": {"O": 0.58, "Si": 0.04, "Hf": 0.15, "Ba": 0.12, "Y": 0.11}, "threshold_shift_V": -1.013, "largest_force_left_eV_per_angstrom": 2.842, "dopants": {"Ba": {"effective_coordination_number": 5.51, "oxygen_bond_angstrom": 2.683, "share_of_its_oxygens_on_Si": 0.71, "share_of_its_oxygens_on_Hf": 0.5}, "Y": {"effective_coordination_number": 5.09, "oxygen_bond_angstrom": 2.266, "share_of_its_oxygens_on_Si": 0.29, "share_of_its_oxygens_on_Hf": 0.71}}, "Si_O_Si_bridges": 41, "oxygens_on_one_Si": 14, "O_O_bonds": 0}, "structure_from_the_learned_potentials": {"cell_angstrom": [10.5, 10.5, 29.0], "elements": "O O O Si O O Si Si O O O O O O Si O O Si Si O O O Si O O Si Si Si Si O O O Si Si O O O O O O O O O Si O Si O O O O O O Si Si Si O Si O Si O Si O O Si O Si Si O O O O O O O Hf O O O Hf O O O Hf O O O O Hf Hf Hf O Hf Hf Hf O Hf Hf O Hf O Hf Hf O O O Hf Hf O O O O O Hf O O O Hf O O O Hf Hf O Hf O Hf Hf O O O O O O O O O Hf O O O O O O O O Ba O O Y Y O Y O O O O Ba Ba O Ba Y O", "tags": "001010111011001110000110000011110101011110001100110011000111111100001100212122211211121222112121112111212212211112122212222121111112221122221212111111111111111111", "positions_angstrom": [[1.993, 1.491, 8.671], [4.124, 2.274, 7.274], [2.662, 7.649, 11.664], [9.264, 4.665, 5.749], [8.598, 8.862, 9.976], [5.684, 2.677, 5.242], [4.823, 10.009, 9.343], [3.607, 6.304, 11.839], [8.308, 0.837, 10.274], [8.797, 4.752, 7.304], [1.5, 7.16, 16.156], [1.143, 5.736, 9.414], [2.145, 7.383, 7.734], [10.11, 0.345, 8.426], [6.111, 5.419, 10.314], [1.872, 10.156, 11.49], [3.164, 3.689, 9.568], [0.971, 0.713, 7.663], [4.201, 2.12, 5.668], [4.209, 0.537, 5.306], [8.827, 8.846, 5.759], [2.986, 4.023, 15.067], [8.693, 10.283, 9.075], [0.707, 1.694, 6.38], [6.186, 9.282, 5.738], [2.077, 8.446, 6.501], [9.853, 7.606, 6.069], [4.667, 9.713, 6.127], [7.54, 8.278, 14.157], [7.562, 8.468, 12.443], [6.127, 4.252, 11.409], [6.595, 4.754, 8.873], [0.854, 7.152, 8.698], [9.696, 3.862, 10.882], [7.365, 2.613, 7.373], [4.632, 6.169, 10.559], [4.688, 10.034, 7.715], [3.481, 9.136, 9.662], [1.302, 9.766, 14.017], [0.932, 8.299, 9.876], [6.82, 6.902, 14.552], [10.065, 7.369, 7.695], [2.804, 2.816, 5.095], [7.881, 3.848, 8.291], [4.806, 0.961, 9.955], [8.722, 1.184, 11.83], [1.689, 9.894, 7.106], [1.978, 3.761, 7.372], [0.737, 3.466, 10.508], [7.127, 6.701, 10.597], [3.549, 8.567, 5.826], [7.71, 10.076, 7.762], [2.297, 8.865, 10.644], [1.89, 4.536, 10.22], [2.926, 2.761, 8.241], [8.186, 3.61, 5.076], [1.425, 3.113, 5.987], [6.012, 9.108, 10.113], [9.15, 3.984, 16.175], [10.007, 0.251, 12.286], [7.248, 8.312, 10.788], [9.211, 2.737, 11.957], [7.546, 1.089, 12.918], [1.087, 0.291, 12.804], [9.304, 6.249, 5.333], [7.235, 2.443, 5.751], [7.643, 9.903, 6.152], [7.726, 0.898, 5.46], [8.816, 3.541, 9.554], [2.519, 5.068, 11.62], [0.268, 4.088, 5.416], [0.856, 7.983, 5.518], [8.258, 4.8, 23.871], [6.772, 7.648, 19.879], [1.714, 3.048, 23.495], [5.675, 1.381, 15.876], [8.256, 1.301, 23.867], [0.242, 10.049, 22.11], [9.629, 8.298, 22.396], [9.132, 8.067, 14.62], [9.291, 4.746, 20.144], [0.24, 3.05, 22.108], [4.392, 2.882, 16.211], [8.08, 3.153, 15.305], [10.5, 6.622, 18.363], [2.965, 10.055, 21.912], [1.502, 9.066, 19.587], [1.714, 10.048, 23.497], [1.715, 6.547, 23.491], [6.965, 6.548, 23.499], [6.528, 5.556, 18.575], [10.376, 2.922, 19.119], [4.381, 8.3, 22.394], [10.242, 10.221, 19.194], [3.009, 8.3, 23.863], [7.035, 9.563, 20.028], [8.653, 6.618, 19.516], [4.232, 8.32, 20.308], [6.961, 3.048, 23.496], [1.539, 3.886, 19.126], [3.359, 10.15, 19.659], [1.807, 7.649, 18.175], [0.566, 1.299, 23.923], [5.381, 4.736, 15.988], [3.009, 4.798, 23.862], [9.628, 1.298, 22.396], [1.373, 2.72, 14.8], [5.817, 8.302, 23.924], [5.49, 3.047, 22.106], [2.062, 1.231, 19.63], [5.144, 7.533, 16.558], [9.7, 1.408, 20.303], [9.848, 7.296, 16.487], [2.967, 6.55, 21.908], [3.382, 6.482, 18.347], [5.493, 6.55, 22.109], [4.376, 1.298, 22.396], [0.568, 4.801, 23.921], [10.498, 9.052, 17.343], [8.216, 10.049, 21.912], [6.964, 10.049, 23.496], [9.626, 4.799, 22.396], [8.259, 8.298, 23.869], [6.646, 6.24, 16.624], [0.568, 8.296, 23.922], [4.936, 6.504, 19.606], [3.138, 2.934, 19.764], [5.49, 10.088, 18.812], [8.131, 7.44, 17.569], [4.468, 1.343, 20.357], [10.36, 1.366, 15.118], [8.215, 6.549, 21.913], [0.243, 6.548, 22.102], [5.816, 4.798, 23.92], [8.229, 10.316, 18.743], [4.474, 4.675, 20.305], [4.38, 4.798, 22.392], [5.815, 1.298, 23.922], [2.962, 3.044, 21.909], [3.007, 1.3, 23.872], [4.316, 2.947, 18.119], [8.212, 3.052, 21.912], [9.318, 8.396, 20.24], [5.495, 10.05, 22.103], [0.164, 1.214, 17.903], [6.765, 3.099, 19.597], [2.654, 1.648, 15.915], [4.092, 6.284, 13.348], [3.565, 6.13, 15.452], [7.998, 1.044, 15.022], [0.135, 4.105, 15.54], [5.221, 9.745, 16.732], [3.055, 9.508, 17.546], [6.95, 9.521, 15.015], [1.711, 1.796, 13.004], [9.568, 5.273, 11.614], [4.408, 2.338, 11.788], [7.59, 4.756, 13.337], [9.055, 3.498, 17.715], [10.397, 7.612, 12.38], [1.232, 10.445, 16.19], [8.638, 5.54, 16.033]]}, "structure_after_r2SCAN": {"cell_angstrom": [10.5, 10.5, 29.0], "elements": "O O O Si O O Si Si O O O O O O Si O O Si Si O O O Si O O Si Si Si Si O O O Si Si O O O O O O O O O Si O Si O O O O O O Si Si Si O Si O Si O Si O O Si O Si Si O O O O O O O Hf O O O Hf O O O Hf O O O O Hf Hf Hf O Hf Hf Hf O Hf Hf O Hf O Hf Hf O O O Hf Hf O O O O O Hf O O O Hf O O O Hf Hf O Hf O Hf Hf O O O O O O O O O Hf O O O O O O O O Ba O O Y Y O Y O O O O Ba Ba O Ba Y O", "tags": "001010111011001110000110000011110101011110001100110011000111111100001100212122211211121222112121112111212212211112122212222121111112221122221212111111111111111111", "positions_angstrom": [[1.993, 1.491, 8.671], [4.124, 2.274, 7.274], [2.635, 7.611, 11.604], [9.264, 4.665, 5.749], [8.626, 8.774, 9.882], [5.684, 2.677, 5.242], [4.83, 9.916, 9.323], [3.57, 6.271, 11.82], [8.245, 0.76, 10.224], [8.797, 4.752, 7.304], [1.232, 6.936, 15.881], [1.107, 5.728, 9.408], [2.145, 7.383, 7.734], [10.11, 0.345, 8.426], [6.062, 5.352, 10.26], [2.059, 10.195, 11.27], [3.169, 3.699, 9.551], [0.971, 0.713, 7.663], [4.201, 2.12, 5.668], [4.209, 0.537, 5.306], [8.827, 8.846, 5.759], [2.833, 3.807, 14.752], [8.704, 10.233, 9.051], [0.707, 1.694, 6.38], [6.186, 9.282, 5.738], [2.077, 8.446, 6.501], [9.853, 7.606, 6.069], [4.667, 9.713, 6.127], [7.408, 8.088, 13.932], [7.496, 8.367, 12.278], [6.032, 4.148, 11.31], [6.561, 4.711, 8.814], [0.854, 7.152, 8.698], [9.702, 3.738, 10.854], [7.365, 2.613, 7.373], [4.616, 6.142, 10.554], [4.688, 10.034, 7.715], [3.555, 8.928, 9.559], [1.34, 9.558, 13.671], [0.935, 8.311, 9.841], [6.718, 6.681, 14.281], [10.065, 7.369, 7.695], [2.804, 2.816, 5.095], [7.881, 3.848, 8.291], [4.765, 0.826, 10.01], [8.764, 1.018, 11.761], [1.689, 9.894, 7.106], [1.978, 3.761, 7.372], [0.744, 3.41, 10.438], [7.133, 6.596, 10.47], [3.549, 8.567, 5.826], [7.71, 10.076, 7.762], [2.356, 8.806, 10.549], [1.868, 4.518, 10.19], [2.926, 2.761, 8.241], [8.186, 3.61, 5.076], [1.425, 3.113, 5.987], [6.052, 9.012, 9.97], [8.994, 3.684, 16.005], [10.092, 0.071, 11.957], [7.258, 8.205, 10.645], [9.249, 2.575, 11.9], [7.666, 0.821, 12.891], [1.128, 0.178, 12.536], [9.304, 6.249, 5.333], [7.235, 2.443, 5.751], [7.643, 9.903, 6.152], [7.726, 0.898, 5.46], [8.8, 3.475, 9.536], [2.471, 5.045, 11.592], [0.268, 4.088, 5.416], [0.856, 7.983, 5.518], [7.766, 4.678, 23.4], [6.279, 7.592, 19.463], [1.222, 2.925, 23.024], [5.469, 1.13, 15.572], [7.763, 1.178, 23.396], [-0.25, 9.926, 21.639], [9.136, 8.175, 21.926], [8.995, 7.895, 14.388], [8.806, 4.708, 19.825], [-0.252, 2.927, 21.637], [4.228, 2.648, 15.873], [7.93, 2.806, 15.174], [10.2, 6.482, 18.119], [2.473, 9.933, 21.441], [1.041, 9.002, 19.164], [1.222, 9.926, 23.026], [1.222, 6.424, 23.02], [6.473, 6.426, 23.028], [6.358, 5.41, 18.284], [10.461, 2.322, 18.682], [3.888, 8.178, 21.923], [9.714, 9.858, 18.638], [2.516, 8.178, 23.392], [6.704, 9.465, 19.542], [8.171, 6.409, 19.155], [3.614, 8.12, 19.758], [6.469, 2.925, 23.025], [1.302, 3.824, 18.612], [2.893, 10.056, 19.231], [1.487, 7.432, 17.911], [0.073, 1.177, 23.452], [5.232, 4.486, 15.694], [2.516, 4.675, 23.391], [9.136, 1.176, 21.925], [1.219, 2.514, 14.575], [5.325, 8.18, 23.453], [4.998, 2.925, 21.635], [1.549, 1.317, 19.143], [4.941, 7.308, 16.404], [9.21, 1.09, 19.791], [9.607, 6.973, 16.194], [2.475, 6.428, 21.437], [3.051, 6.208, 17.797], [5.001, 6.428, 21.638], [3.884, 1.175, 21.925], [0.075, 4.679, 23.45], [10.205, 8.803, 16.894], [7.724, 9.926, 21.442], [6.471, 9.926, 23.025], [9.134, 4.676, 21.925], [7.766, 8.176, 23.398], [6.431, 6.03, 16.283], [0.075, 8.173, 23.451], [4.576, 6.418, 19.106], [2.895, 2.954, 19.308], [5.058, 9.973, 18.517], [7.864, 7.259, 17.175], [3.935, 1.21, 19.902], [10.27, 1.079, 14.713], [7.723, 6.426, 21.442], [-0.249, 6.425, 21.631], [5.324, 4.676, 23.45], [7.722, 10.095, 17.988], [4.074, 4.624, 19.839], [3.887, 4.676, 21.921], [5.322, 1.175, 23.451], [2.469, 2.922, 21.438], [2.515, 1.178, 23.401], [4.165, 2.814, 17.754], [7.72, 2.93, 21.441], [8.772, 8.343, 19.769], [5.002, 9.927, 21.632], [-0.161, 0.83, 17.358], [6.689, 2.943, 19.104], [2.461, 1.436, 15.704], [3.988, 6.26, 13.341], [3.279, 5.895, 15.385], [7.995, 0.693, 15.016], [-0.052, 3.865, 15.307], [5.029, 9.559, 16.43], [2.749, 9.304, 17.199], [6.758, 9.28, 14.802], [1.693, 1.688, 12.786], [9.542, 5.125, 11.616], [4.254, 2.256, 11.775], [7.536, 4.436, 13.228], [9.0, 3.181, 17.524], [10.376, 7.485, 12.261], [1.099, 10.118, 15.799], [8.426, 5.218, 15.826]]}, "run_times": ["melt and quench of 2 cells with the learned potential PET-MAD, 64 runs (162 atoms): 2,029 to 4,530 s each on 4 vCPUs (AMD EPYC, Intel Xeon).", "r²SCAN relaxation, 128 runs (162 atoms): 105 to 1,453 s each on 16 vCPUs (AMD EPYC, Intel Xeon).", "HSE06 single point, 4 runs (162 atoms): 361 to 460 s each on 16 vCPUs (AMD EPYC)."]}